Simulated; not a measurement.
{"formula": "Ti2In", "space_group": "Cmcm", "property": "Bader charges", "method": {"name": "r²SCAN, with Bader's analysis of the density", "program": "our DFT code", "known_error": "In our tests on over 100 crystals, our DFT code's and VASP's mean charges of an element differed by 0.01 e in the median, and by about 0.3 e at most, in perchlorates, where our DFT code's match a calculation with all the electrons."}, "notes": ["Sites are numbered by element in the order of the structure's list, and are given only where an element's atoms differ by 0.05 e or more.", "A Bader charge is not an oxidation state: in a salt it's usually smaller, and in an alloy it also counts how the atoms share the space.", "Our own script averages the atoms' charges, and gives any maximum of the density on a bond between two like atoms of a non-metal or metalloid to those atoms.", "Electrons between the atoms, as in an electride, count as an atom's unless the density has a maximum there."], "caution": "The crystal's structure or ground state is in some doubt; see the notes after the results.", "structure": {"cell": {"a": 3.164, "b": 14.681, "c": 4.823}, "sites": [["Ti", "4c", 0, 0.0684, 0.25], ["Ti", "4c", 0, 0.7302, 0.25], ["In", "4c", 0, 0.3949, 0.25]], "relaxed_in": "r²SCAN", "starting_structure": "a calculated one from the Open Quantum Materials Database"}, "values": {"mean_charges_e": {"Ti": 0.61, "In": -1.21}, "charges_of_unlike_sites_e": {"Ti1": 0.72, "Ti2": 0.49}, "mean_basin_volumes_Å3": {"Ti": 15.1, "In": 25.8}}, "ground_state": {"method": "r²SCAN", "program": "our DFT code", "energy_above_hull_meV_per_atom": 0, "magnetic_order": "antiferromagnetic"}, "notes_on_the_results": {"notes": ["The remaining notes are on the crystal's structure and ground state.", "Only some starts reach its moments, and DFT often gives such a metal moments that the real one lacks, so this one's may not be real.", "In its magnetic order, a distortion strains the crystal by up to 0.5% and shifts atoms by up to 0.02 Å, which is averaged out in the structure that is given."]}, "run_times": {"this_property": ["Our DFT code, r²SCAN single point with Bader charges (12 atoms, 392 k-points, spin-polarised): 55 s on 16 vCPUs (Intel Xeon)."]}}